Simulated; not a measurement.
{"formula": "MgSe2O5", "space_group": "Pbcn", "property": "point defect", "of": {"defect": "N on O's site", "site": ["O", "4c", 0, 0.4315, 0.25]}, "method": {"name": "HSE06 supercell at one k-point, with the atoms held where r²SCAN left them after a search in PBEsol, and corrected for its size", "program": "VASP 6.6.1, with our DFT code for the band gap and the permittivities, and pydefect 0.10.1 for the correction", "known_error": "Only two deep acceptors' levels were checked, which were 0.06 and 0.13 eV deeper than measured."}, "notes": ["Only the nearest neighbours are listed, so longer bonds may be left out.", "The remaining notes are on the crystal's structure and ground state.", "The gap in r²SCAN is typically 20 to 30% too narrow, by our tests."], "caution": "Some of these results are doubtful; see the notes after them.", "structure": {"cell": {"a": 6.825, "b": 10.39, "c": 6.044}, "sites": [["Mg", "4c", 0, 0.0601, 0.25], ["Se", "8d", 0.1329, 0.3456, 0.0304], ["O", "4c", 0, 0.4315, 0.25], ["O", "8d", 0.1576, 0.0679, 0.5477], ["O", "8d", 0.1912, 0.2086, 0.1572]], "relaxed_in": "r²SCAN", "starting_structure": "a calculated one from the Materials Project"}, "values": {"host_band_gap_eV": 4.4, "stable_charges": [0, -1], "transition_levels": [{"charges": "0/-1", "above_valence_band_eV": 1.4, "below_conduction_band_eV": 3.0}]}, "ground_state": {"method": "r²SCAN", "program": "our DFT code", "energy_above_hull_meV_per_atom": 0, "magnetic_order": "none"}, "notes_on_the_results": {"notes": ["Charges from +1 to −1 were calculated, in a supercell of 128 atoms whose images lie 12.4 Å apart. There, at one mean-value k-point, away from Γ, VASP relaxed eleven defect structures with PBEsol, and then, with r²SCAN, the best at each charge that the defect held. A relaxation stops, often at its first step in the second functional, once it is predicted to gain under 4 meV more in the first or 8 meV in the second, and that gain is counted. One that runs out of steps may have up to 50 meV left. The size correction (after Kumagai and Oba) uses a static permittivity of 6.8 to 11.4 by axis. Of three sites it is on the one that is lowest at a charge of −1, by 0.33 and 0.77 eV in PBEsol. Its other charges were started only there, and on another site its levels may differ.", "VASP then ran HSE06 on three of the defect's structures and on the perfect cell, with the atoms held. Those are the states that were stable in r²SCAN or might become so, and the hybrid hasn't tested any other charge. The valence-band top is the perfect cell's highest level, moved by r²SCAN's step from its k-point to the true top, and the gap of 4.4 eV is HSE06's by our DFT code.", "As the Fermi level rises through the gap, the defect's charge goes from 0 to −1. (0/−1) lies 1.40 eV above the valence-band top and 3.00 eV below the conduction-band bottom. No positive state was found to be stable in the gap (though the crossing (+1/0) lies only 0.19 eV inside the valence band).", "Counting from the valence-band top, the study from r²SCAN's energies, in the same gap, has (+1/0) at 0.23 eV; (0/−1) at 1.41 eV.", "At a charge of −1, it has 2 Se at 1.79 Å, where O had 2 Se at 1.84 Å. At a charge of 0, with one unpaired electron and 65% of the atoms' spin on one N, it has 2 Se at 1.83 Å, where O had 2 Se at 1.84 Å.", "HSE06 often makes so wide a gap too narrow, by a few tenths of an eV or, in the widest, by over 2 eV, so levels may lie further from one edge or both than is given, and one just inside the true gap may be missed."]}, "run_times": {"this_property": ["Our DFT code, r²SCAN single point (32 atoms, 24 k-points): 16 s on 4 vCPUs (AMD EPYC).", "Our DFT code, HSE06 single point with band energies (32 atoms, 18 k-points, bands at 1 k-point): 92 s on 16 vCPUs (AMD EPYC).", "Our DFT code, r²SCAN single point with band energies (32 atoms, 75 k-points, bands at 4 k-points): 11 s on 16 vCPUs (AMD EPYC).", "Our DFT code, r²SCAN DFPT Γ-point phonons, permittivity and Born charges with their ground state (32 atoms, 24 k-points, further k-points of its own for the field's response): 2.1 min on 16 vCPUs (AMD EPYC).", "pydefect, finite-size charge corrections, 12 runs: 2 to 3 s each on 4 vCPUs, summing to 27 s.", "Its runs, timed or not, include those on the perfect crystal, and the semilocal search for the defect's structures."]}}